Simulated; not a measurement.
{"film": "NiSi", "face": "NiSi(111)", "precursor": "NiCp2", "co_reactants": ["SiH4"], "abbreviations": {"CpH": "cyclopentadiene, C5H6", "Cp": "cyclopentadienyl, C5H5"}, "about": "A calculated cycle of thermal atomic layer deposition (ALD), in growth on one face of the film itself, so it says nothing of nucleation on another material. Its values are calculated, and use a measurement only where they say so. The precursor and the process may never have been tried, and volatility wasn't calculated. * marks an adsorbed species, (g) a gas and (s) a solid. Formulas show which atoms are joined, and no multiple bonds.", "caveat": "In rev-vdW-DF2's tests of this slab with Cl, CO and an adatom, a finer k-mesh than the energies' moved an energy of adsorption by up to 0.01 eV (0.8%), a wider cell (where the site was the same) by 0.009 eV (0.7%), and more held layers by 0.03 eV (2.3%), where the percentages are of those energies' mean size.", "series": ["Thermal ALD on NiSi(111) with SiH4, in which the metal's precursor changes", "Thermal ALD on NiSi(111) from NiCp2, in which the co-reactant changes", "Thermal ALD from NiCp2 and SiH4, in which the film or its face changes"], "conditions": "NiCp2 at 10 Pa for 2 s, then SiH4 at 100 Pa for 10 s, each followed by 5 s in vacuum.", "method": {"slab": "The slab was cut from the crystal at rev-vdW-DF2's lattice (a = 5.156, b = 3.364, c = 5.600 Å), and is 8.2 Å thick, with its lowest 57% of atoms held and Ni and Si outermost. In rev-vdW-DF2 it had the lowest surface energy, by only 1 to 3%, of 39 endings of 9 low-index faces that aren't polar, each in its smallest cell, at chemical potentials midway between those of the film's equilibria with its two neighbouring solids.", "dft": "Plane-wave PAW DFT in our DFT code. Each adsorbed fragment and each step was calculated alone on a slab about 11 to 14 Å wide. Learned potentials proposed poses and paths, and rev-vdW-DF2 gave the structures and the adsorbates' harmonic vibrations. r²SCAN+rVV10, optB88-vdW and RPBE are single points on those. optB88-vdW is close kin to rev-vdW-DF2, so their agreement shows little. RPBE has no dispersion, and can leave a molecule unbound on those structures, which acts as a false barrier to its landing, so its kinetics means little for bulky precursors.", "network": "The steps were listed by rule: the loss of each ligand, the scissions of small fragments, chosen transfers of H and of ligands, and the ways to volatile products. A step outside that list may be faster. A metal complex or silane that any of our cycles doses is taken only in the pose in which it lands, even where a step makes it on the face. Some have a form that is lower by 0.2 to about 2 eV, so such a step can be far too slow. A larger ligand breaks down only by the one or two routes that a rough search with the learned potential PET-MAD found easiest, and takes H in one order. That choice matters: for one Ru precursor, adding other cycles' carbon fragments cut the growth 7 to 600 times, and the precursor's own deposition thousands of times.", "rates": "Harmonic transition-state theory, on the adsorbates' own modes less a saddle's lowest, with those under 50 cm⁻¹ raised to that, and ideal gases with their full entropy. There's no tunnelling, and equivalent paths count once. Diffusion and a molecule's landing in its adsorbed state are assumed to have no barrier. An atom joins or leaves a solid, with no barrier, as a bare adatom. On a flat face a lone one usually lies well above the solid, so the last ligand may leave more easily at a real step or island. A metal atom can also do so with one of the face's O, as at a kink, and in a further run with one halogen. Either can give etching, which may or may not be real. Where DFT's layers of a compound film's own elements, or of Al or Zn, gather into islands, atoms also pass straight between those and the solids, which can speed etching as well as growth, though a step's values are a lone adatom's. Other atoms first have to leave theirs.", "simulation": "Our own mean-field rate equations, with 15 sites a nm² and nothing fitted to measurements, ran from the clean face for up to 100 cycles. Residues can go on building up for thousands, so even a growth that isn't marked as still changing may later fall, or stop. By-products never return, one with a metal, Si or B but no C or H leaves no faster than its vapour pressure in that functional allows (where it isn't also a reactant, and the calculated solids and 100 Pa of O2 can make it up; RPBE's is often many powers of ten above the others', and can give false etching), and the face keeps its structure. In a cycle, residues stay on top and block the face, and a solid that their chemical potentials favour is only noted. The precursor was also run by itself, on the steps that all its cycles on this face share, and once more with its metal's carbides, nitrides, oxides and phosphides free to grow and one atomic layer of the film within reach. Any carbon of its own can also become graphite, with no barrier, in a third such run, and in no other. In those three its own O, and its N except on a nitride, are crowded as its other fragments are. No other solid has a surface of its own, so the model can miss the growth of an oxide that ends a real window. The cycles ended sooner only where they repeated exactly, or were very slow to integrate. Any others are marked as still changing if their deposit varied by over 5% plus 0.005 atoms a nm² in the last 30, unless they swing. A swing's mean can depend on the time steps. The metal and each calculated compound of the film's two elements can grow, with no barrier to nucleation or to mixing, though a bare metal atom reaches a compound only through its pure solid, and one atomic layer of the earlier film can react in each cycle, or in the whole of a reactant's run by itself. Many windows rest on that depth. Si or B that nothing takes up stays adsorbed, so its dose limits itself by assumption. Bare foreign adatoms that are under 1e-20 a site name no solid, unless the face also holds islands of them, or bare carbon chains.", "crowding": "A fragment's binding weakens as in DFT's layers of it, or of one with the same two or more atoms other than H, and steeply beyond the densest, which a small cell can make too sharp for a large ligand. Any other, and NH3, is raised by the layer's spreading pressure times its van der Waals footprint, and if it's volatile by at most its binding. Any attraction in DFT's layers is left out, unless single atoms gather into islands. A gas with a calculated vapour pressure counts as volatile above 1e-4 Pa, a sharp switch that can itself start or stop the growth. Only this cycle's own layers lend their curves, so another cycle on this face may crowd the same fragment differently. A molecule that may lie on top of the layer takes almost no room, so one that evaporates slowly can pile up past a layer. A metal complex's saddle is raised as its reactants are, and any other by the mean of its two sides. There are no hydrogen bonds between unlike species, so NH3 and H2O are hindered too much. In 5678 of our rev-vdW-DF2 calculations of a fragment or a saddle in a layer of another, made after this rule was chosen, the mean rise was 0.52 eV, and 0.80 eV by this rule, whose mean error was 0.50 eV (77% of the rises' mean size). 40% of those layers were of O, CO, Cl or F, and 75% on pure metals. A full layer can jam, since a step's products need their whole size in it, which can give a false lack of growth. Growth can be very sensitive to those sizes: making one residue 7% smaller cut one cycle's a hundredfold, and giving fragments that differ only in H their own sizes, in place of one, moved some onsets by over 200 K, in several functionals alike. The model also assumes that H crowds only H, that bare metal atoms crowd only each other, that a co-reactant's own O, N, halogen, Si, B, Al or Zn species crowd only each other (but for O beside a halide or oxide precursor), and that all the rest crowd each other. In DFT's layers those groups do crowd each other. The assumption stands in for a real layer's defects and for reactions on top of it, so the groups' amounts can add up to more than a real face holds. One further run has a single group. Where a layer was calculated in two cells, and its lone fragment binds more strongly in the wider one than in the narrower, that gain is left out, as is any smaller repulsion."}, "checks_against_measurements": ["This model missed our pass mark against published processes (70% of each outcome right, and temperatures within 50 K, better than guessing their median and 75% in order). So did an earlier version, whose cases guided its changes. It ran at its own doses, on flat faces, and is fitted to no case, but wasn't built blind to any. Growth counted, self-limited or not, at any temperature that the paper tried, unless one foreign solid stayed favoured. The figures are rev-vdW-DF2's. Its new cases are too few for a pass. Of 6 processes that grew the metal, it grew it in 3, but all of those are just old cases with one more dose. In 6 that grew an oxide or a nitride, it grew no metal, but nothing else either. For 7 precursors, its temperatures of decomposition were a mean 219 K from the published ones (42% of the absolute temperature; +162 K with its sign), or 120 K (23%; +40 K) if their carbon can become graphite, against 85 K for guessing their median. Many of the published ones are only upper bounds, and one is disputed. On the old cases, which are no test of the changes, it grew the metal in 19 of the 24 that did (RPBE in 4, and rev-vdW-DF2 in 2 if every adsorbate crowds every other), and wrongly in 3 of the 11 that didn't. It was off by 78 K (16%; +58 K) in 18 lowest reported temperatures of growth, against 47 K for guessing, and by 267 K (50%; +255 K) in 8 of decomposition, or 126 K (24%; +37 K) with graphite, against 86 K. Temperatures outside 50 to 650 °C count as those ends, and without graphite 9 of the 15 precursors didn't decompose below 650 °C. Most of the processes that grew the metal burn the ligands of Ru, Rh or Ir, and none confirms the model's growth from a chloride, or of a silicide or an aluminide.", "Against the tabulated enthalpies of 26 whole reactions of 12 precursors (halides, carbonyls and RuO₄), for each molecule of precursor, the mean absolute error was 1.57 eV (47% of the mean size) in rev-vdW-DF2, 1.59 (47%) in r²SCAN+rVV10, 1.94 (57%) in optB88-vdW and 1.76 (52%) in RPBE. Every one was too far uphill in every method, so the methods' spread doesn't show this error. VASP repeated three of them in all but RPBE, and was a further 0.05 to 0.36 eV uphill (2% to 13% of the error). In rev-vdW-DF2, 93 differences between them of over 0.3 eV (5.1 on average) were 15% off, and 95% had the right sign. So rev-vdW-DF2 missed our pass mark (0.5 eV and 15%). For 3 that burn two precursors' ligands, the mean absolute error was 5.53 eV (8.9% of the mean size) in rev-vdW-DF2, 4.46 (7.1%) in r²SCAN+rVV10, 5.67 (9.1%) in optB88-vdW and 4.88 (7.8%) in RPBE. So rev-vdW-DF2 missed our pass mark (the same).", "Against 15 barriers of small molecules on Ru, Rh, Ir and NiAl, derived from measurements (three are those of functionals that match molecular beams, one of them RPBE), the mean absolute error was 0.41 eV (46% of the mean size) in rev-vdW-DF2, 0.50 (55%) in r²SCAN+rVV10, 0.35 (39%) in optB88-vdW and 0.16 (18%) in RPBE. On average rev-vdW-DF2 put the 7 from the gas 0.56 eV (77%) too low, the 5 splittings on the surface 0.29 eV (31%) too low and the 3 recombinations 0.28 eV (22%) too high. In rev-vdW-DF2, 29 differences between them of over 0.2 eV (0.87 on average) were 58% off, and 86% had the right sign. So rev-vdW-DF2 missed our pass mark (0.2 eV and 25%, with differences under 50% off and 85% right in sign). RPBE met it. Trends between faces are barely tested. No measured case had a halogen, a precursor or a large ligand, or was on Mo or a silicide.", "Against 9 binding energies of H, O and small molecules on Ru, Rh and Ir, derived from measurements, the mean absolute error was 0.33 eV (29% of the mean size) in rev-vdW-DF2, 0.49 (43%) in r²SCAN+rVV10, 0.33 (29%) in optB88-vdW and 0.29 (25%) in RPBE. In rev-vdW-DF2, all of them were too strong. RPBE's error is mostly that of NH₃ and two alkanes, which it binds too weakly or not at all. In rev-vdW-DF2, 7 differences between them of over 0.2 eV (0.61 on average) were 25% off, and 100% had the right sign. So rev-vdW-DF2 missed our pass mark (0.2 eV and 25%, with differences under 50% off and 85% right in sign). Trends between faces are barely tested. No measured case had a halogen, a precursor or a large ligand, or was on Mo or a compound."], "this_network": {"fragments": 47, "steps": {"with a saddle": 62, "with no saddle on their lowest proposed path": 1}, "layers": 12}, "how_steps_are_given": "Each functional's list is the reaction energy and the barrier (electronic, in eV), and log10 of the rate constant per second at 200, 300 and 400 °C. All are for the bare face, and count from reactants that lie apart, so crowding changes them. A rate is the constant times each reactant's coverage, and a landing's is for one site at its dose's pressure. The bonds and the prefactor are rev-vdW-DF2's, and the prefactor goes with the electronic barrier at 300 °C. The lists of fastest steps rank only scissions, chosen transfers and desorption, and not additions or most other reverse steps, which may be faster.", "cycle": {"simulation": "rev-vdW-DF2's at 400 °C", "outcome": "no growth of NiSi, with solid SiC favoured", "route": "A closed route for one unit of film, which doesn't run at any useful rate. It's pieced together from the commonest steps in any of that simulation's cycles, with a preference for taking up a co-reactant and for ordinary by-products.", "net": {"reaction": "NiCp2(g) + SiH4(g) → NiSi(s) + 2 CpH(g) + H2(g)", "electronic energy, and free energy at 200, 300 and 400 °C with each gas at 1 bar, in eV": {"rev-vdW-DF2": [-2.12, -2.62, -2.74, -2.86], "r²SCAN+rVV10": [-1.69, -2.18, -2.3, -2.42], "optB88-vdW": [-1.95, -2.45, -2.57, -2.69], "RPBE": [-1.89, -2.38, -2.5, -2.62]}, "agreement": "The functionals agree on the sign at 300 °C, where they differ by up to 0.44 eV, or 17% of its mean size.", "by_other_methods": {"about": "Enthalpy at 298 K, partly from measurement. The gases and the solid's free atoms are in each method, in Gaussians, with rev-vdW-DF2's vibrations. The atoms condense by their elements' measured enthalpies of sublimation (CRC Handbook, 2000), and a compound forms from its elements in rev-vdW-DF2. It has no spin–orbit coupling, whose lowering of a heavy atom would put deposition further downhill. No rate or simulation uses it. Against the tabulated enthalpies of 12 reductions of gaseous halides and oxides by H₂, the mean absolute error was 0.46 eV (20% of the mean size) in ωB97M-V, 0.55 (23%) in ωB97M(2) and 0.35 (15%) in CCSD(T). So ωB97M-V missed our pass mark (0.5 eV and 15%). On the 26 reactions by which the slabs' methods were checked, the mean absolute error was 0.72 eV (21% of the mean size) in ωB97M-V, 0.85 (25%) in ωB97M(2) and 0.32 (9.4%) in CCSD(T). On the 3 that burn ligands, the mean absolute error was 1.68 eV (2.7% of the mean size) in ωB97M-V, 1.68 (2.7%) in ωB97M(2) and 0.32 (2.1%) in CCSD(T) (on the 1 that gave a value). No scored case had Rh or Ir. The double hybrid ωB97M(2) can break down on Ni and Co complexes: it gives 4.0 eV for Ni(CO)4 → Ni + 4 CO, over twice CCSD(T)'s 1.9. No scored case had Co.", "enthalpy_at_25_°C_eV": {"CCSD(T)": -1.43, "ωB97M-V": -1.95, "ωB97M(2)": -1.02}}}, "doses": [{"dose": "NiCp2", "sum": "NiCp2(g) + Si* + 2 H* → NiSi(s) + 2 CpH(g)", "steps": [{"step": "NiCp2(g) → NiCp2*", "rev-vdW-DF2": [-1.91, 0.0, 3.8, 3.7, 3.7], "r²SCAN+rVV10": [-1.77, 0.0, 3.8, 3.7, 3.7], "optB88-vdW": [-1.91, 0.0, 3.8, 3.7, 3.7], "RPBE": [-0.67, 0.0, 3.8, 3.3, 2.6]}, {"step": "NiCp2* → Ni(Cp)* + (Cp)*", "rev-vdW-DF2": [-2.66, 1.35, -0.8, 1.7, 3.4], "r²SCAN+rVV10": [-2.93, 1.48, -2.2, 0.5, 2.4], "optB88-vdW": [-2.57, 1.35, -0.7, 1.7, 3.4], "RPBE": [-1.98, 1.57, -3.1, -0.3, 1.7], "bonds_at_the_saddle": "Ni–C 2.01 Å", "log10_prefactor": 13.5}, {"step": "Ni(Cp)* → Ni* + (Cp)*", "rev-vdW-DF2": [-0.29, 1.06, 1.6, 3.6, 4.9], "r²SCAN+rVV10": [-0.38, 1.1, 1.3, 3.3, 4.7], "optB88-vdW": [-0.23, 1.04, 1.9, 3.8, 5.2], "RPBE": [-0.02, 1.24, -0.3, 2.0, 3.6], "bonds_at_the_saddle": "Ni–C 2.95 Å", "log10_prefactor": 12.9}, {"step": "(Cp)* + H* → CpH*", "times": "2", "rev-vdW-DF2": [0.35, 1.22, 0.4, 2.6, 4.1], "r²SCAN+rVV10": [0.45, 1.38, -1.3, 1.2, 3.0], "optB88-vdW": [0.37, 1.24, 0.2, 2.4, 4.0], "RPBE": [0.32, 1.19, 0.7, 2.9, 4.4], "bonds_at_the_saddle": "C–H 1.46 Å", "log10_prefactor": 13.3}, {"step": "CpH* → CpH(g)", "times": "2", "rev-vdW-DF2": [1.98, 1.98, -1.5, 2.1, 4.6], "r²SCAN+rVV10": [2.3, 2.3, -4.9, -0.7, 2.2], "optB88-vdW": [1.89, 1.89, -0.5, 2.9, 5.2], "RPBE": [0.78, 0.78, 11.3, 12.7, 13.1], "log10_prefactor": 19.5}, {"step": "Ni* → Ni(s)", "reaction_energy_eV": {"rev-vdW-DF2": 0.51, "r²SCAN+rVV10": 0.51, "optB88-vdW": 0.49, "RPBE": 0.59}}, {"step": "Ni(s) + Si* → NiSi(s)", "reaction_energy_eV": {"rev-vdW-DF2": -0.52, "r²SCAN+rVV10": -0.36, "optB88-vdW": -0.51, "RPBE": -0.45}}]}, {"dose": "SiH4", "sum": "SiH4(g) → H2(g) + Si* + 2 H*", "steps": [{"step": "SiH4(g) → SiH4*", "rev-vdW-DF2": [-0.27, 0.0, 5.2, 5.1, 5.1], "r²SCAN+rVV10": [-0.28, 0.0, 5.2, 5.1, 5.1], "optB88-vdW": [-0.31, 0.0, 5.2, 5.1, 5.1], "RPBE": [0.13, 0.13, 2.6, 3.0, 3.4]}, {"step": "SiH4* → SiH3* + H*", "rev-vdW-DF2": [-1.21, 0.2, 9.3, 9.7, 9.9], "r²SCAN+rVV10": [-1.43, 0.15, 9.8, 10.1, 10.3], "optB88-vdW": [-1.19, 0.25, 8.8, 9.2, 9.5], "RPBE": [-1.19, 0.25, 8.8, 9.2, 9.5], "bonds_at_the_saddle": "Si–H 1.55 Å", "log10_prefactor": 11.4}, {"step": "SiH3* → SiH2* + H*", "rev-vdW-DF2": [-0.44, 0.41, 8.4, 9.1, 9.5], "r²SCAN+rVV10": [-0.56, 0.31, 9.4, 9.9, 10.3], "optB88-vdW": [-0.39, 0.54, 7.0, 7.9, 8.6], "RPBE": [-0.4, 0.5, 7.4, 8.2, 8.8], "bonds_at_the_saddle": "Si–H 2.18 Å", "log10_prefactor": 12.6}, {"step": "SiH2* → SiH* + H*", "rev-vdW-DF2": [-0.92, 0.3, 9.6, 10.0, 10.4], "r²SCAN+rVV10": [-1.16, 0.25, 10.1, 10.5, 10.8], "optB88-vdW": [-0.81, 0.41, 8.3, 9.0, 9.5], "RPBE": [-0.87, 0.34, 9.1, 9.6, 10.0], "bonds_at_the_saddle": "Si–H 1.81 Å", "log10_prefactor": 12.7}, {"step": "SiH* → Si* + H*", "rev-vdW-DF2": [-0.28, 0.56, 7.5, 8.5, 9.2], "r²SCAN+rVV10": [-0.32, 0.56, 7.5, 8.5, 9.2], "optB88-vdW": [-0.27, 0.62, 6.9, 8.0, 8.8], "RPBE": [-0.26, 0.6, 7.1, 8.2, 8.9], "bonds_at_the_saddle": "Si–H 2.02 Å", "log10_prefactor": 13.5}, {"step": "2 H* → H2*", "rev-vdW-DF2": [1.15, 1.33, -0.4, 2.0, 3.7], "r²SCAN+rVV10": [1.43, 1.52, -2.3, 0.4, 2.3], "optB88-vdW": [1.15, 1.39, -1.0, 1.5, 3.2], "RPBE": [1.08, 1.35, -0.6, 1.8, 3.5], "bonds_at_the_saddle": "H–H 0.88 Å", "log10_prefactor": 13.7}, {"step": "H2* → H2(g)", "rev-vdW-DF2": [0.07, 0.07, 10.9, 10.9, 10.8], "r²SCAN+rVV10": [0.06, 0.06, 11.0, 11.0, 10.9], "optB88-vdW": [0.08, 0.08, 10.7, 10.7, 10.7], "RPBE": [-0.02, 0.0, 11.8, 11.6, 11.4], "log10_prefactor": 11.5}]}]}, "competing_reactions": {"fastest_steps_of_each_reactant_and_ligand": {"NiCp2*": [{"step": "NiCp2* → Ni(cyclo[CCHCHCHCH])(Cp)* + H*", "rev-vdW-DF2": [-1.8, 0.97, 4.0, 5.6, 6.7], "r²SCAN+rVV10": [-1.97, 0.92, 4.6, 6.1, 7.1], "optB88-vdW": [-1.86, 0.99, 3.8, 5.4, 6.6], "RPBE": [-1.19, 1.13, 2.3, 4.2, 5.5], "bonds_at_the_saddle": "C–H 1.59 Å", "log10_prefactor": 14.1}, {"step": "NiCp2* → NiCp2(g)", "rev-vdW-DF2": [1.91, 1.91, -0.8, 2.6, 5.0], "r²SCAN+rVV10": [1.77, 1.77, 0.7, 3.8, 6.0], "optB88-vdW": [1.91, 1.91, -0.8, 2.6, 5.0], "RPBE": [0.67, 0.67, 12.4, 13.1, 13.1], "log10_prefactor": 19.4}, {"step": "NiCp2* → Ni(Cp)* + (Cp)*", "values": "as above"}], "SiH4*": [{"step": "SiH4* → SiH4(g)", "rev-vdW-DF2": [0.27, 0.27, 11.3, 11.6, 11.8], "r²SCAN+rVV10": [0.28, 0.28, 11.2, 11.5, 11.7], "optB88-vdW": [0.31, 0.31, 10.9, 11.3, 11.5], "RPBE": [-0.13, 0.0, 13.0, 13.1, 13.1], "log10_prefactor": 14.0}, {"step": "SiH4* → SiH3* + H*", "values": "as above"}], "(Cp)*": [{"step": "(Cp)* → cyclo[CCHCHCHCH]* + H*", "rev-vdW-DF2": [0.35, 1.64, -2.6, 0.2, 2.2], "r²SCAN+rVV10": [0.31, 1.68, -3.1, -0.1, 1.9], "optB88-vdW": [0.28, 1.65, -2.8, 0.1, 2.1], "RPBE": [0.14, 1.78, -4.1, -1.0, 1.1], "bonds_at_the_saddle": "C–H 1.87 Å", "log10_prefactor": 14.6}, {"step": "(Cp)* → CHCHCHCHCH*", "rev-vdW-DF2": [0.45, 1.62, -3.4, -0.5, 1.6], "r²SCAN+rVV10": [0.36, 1.63, -3.6, -0.6, 1.5], "optB88-vdW": [0.39, 1.65, -3.7, -0.7, 1.4], "RPBE": [0.47, 1.68, -4.0, -1.0, 1.1], "bonds_at_the_saddle": "C–C 2.28 Å", "log10_prefactor": 13.8}]}, "the_precursor_alone": {"about": "One dose and purge of the precursor on the clean face at 400 °C, in rev-vdW-DF2's simulation.", "gases_given_off_less_taken_up_per_nm2": {"NiCp2(g)": -2.2, "H2(g)": 1.7, "CpH(g)": 1.7, "C2H2(g)": 0.086}, "left_on_each_nm2": {"cyclo[CCCHCHCH]*": 2.6, "Si*": 2.6, "Ni*": 1.4, "CHCHCH*": 0.075}, "one_of_its_routes": "NiCp2(g) → Ni* + CpH(g) + cyclo[CCCHCHCH]* + 1/2 H2(g)", "steps": [{"step": "NiCp2(g) → NiCp2*", "values": "as above"}, {"step": "NiCp2* → Ni(cyclo[CCHCHCHCH])(Cp)* + H*", "values": "as above"}, {"step": "Ni(cyclo[CCHCHCHCH])(Cp)* → Ni(Cp)* + cyclo[CCHCHCHCH]*", "rev-vdW-DF2": [-0.51, 0.06, 11.9, 12.0, 12.1], "r²SCAN+rVV10": [-0.65, 0.07, 11.8, 11.9, 12.0], "optB88-vdW": [-0.42, 0.02, 12.3, 12.4, 12.4], "RPBE": [-0.65, 0.0, 12.7, 12.6, 12.6], "bonds_at_the_saddle": "Ni–C 2.81 Å", "log10_prefactor": 12.5}, {"step": "Ni(Cp)* → Ni* + (Cp)*", "values": "as above"}, {"step": "cyclo[CCHCHCHCH]* → cyclo[CCCHCHCH]* + H*", "rev-vdW-DF2": [-0.51, 0.87, 5.7, 7.0, 7.9], "r²SCAN+rVV10": [-0.6, 0.93, 5.0, 6.5, 7.5], "optB88-vdW": [-0.53, 0.92, 5.1, 6.6, 7.6], "RPBE": [-0.54, 0.88, 5.5, 6.8, 7.8], "bonds_at_the_saddle": "C–H 1.49 Å", "log10_prefactor": 14.6}, {"step": "(Cp)* + H* → CpH*", "values": "as above"}, {"step": "CpH* → CpH(g)", "values": "as above"}, {"step": "2 H* → H2*", "times": "1/2", "values": "as above"}, {"step": "H2* → H2(g)", "times": "1/2", "values": "as above"}]}, "by_thermodynamics": {"about": "Each reactant's most favourable overall reaction by itself or with the film, whatever its rate, among the calculated solids and this network's gases, by rev-vdW-DF2's free energy at 300 °C.", "NiCp2": {"reaction": "21 NiSi(s) + NiCp2(g) → 11 Ni2Si(s) + 10 SiC(s) + 5 H2(g)", "electronic energy, and free energy at 200, 300 and 400 °C with each gas at 1 bar, in eV": {"rev-vdW-DF2": [-5.18, -7.86, -8.22, -8.56], "r²SCAN+rVV10": [-6.18, -8.87, -9.23, -9.57], "optB88-vdW": [-5.91, -8.59, -8.95, -9.29], "RPBE": [-2.12, -4.8, -5.16, -5.5]}, "agreement": "The functionals agree on the sign at 300 °C, where they differ by up to 4.07 eV, or 52% of its mean size."}, "SiH4": {"reaction": "NiSi(s) + SiH4(g) → NiSi2(s) + 2 H2(g)", "electronic energy, and free energy at 200, 300 and 400 °C with each gas at 1 bar, in eV": {"rev-vdW-DF2": [-0.23, -0.75, -0.85, -0.95], "r²SCAN+rVV10": [-0.29, -0.81, -0.91, -1.01], "optB88-vdW": [-0.08, -0.61, -0.7, -0.8], "RPBE": [-0.02, -0.54, -0.64, -0.74]}, "agreement": "The functionals agree on the sign at 300 °C, where they differ by up to 0.27 eV, or 35% of its mean size."}}, "decomposition_in_the_gas": {"method": "Single points in Gaussian bases in our DFT code, on PBE0-D3(BJ) structures, for the single steps that a search with the learned potential OrbMol-v2 found likeliest. Saddles have transition-state theory's rates, and bonds that break without one a ceiling, from rejoining at every collision. The rates are for 10 Pa of the vapour in 100 Pa of N2, and are forward ones alone, so less is lost where the products rejoin. Surfaces, chains and routes of several steps aren't counted, and can be far faster. Against 5 measured rates of silanes' and aluminium alkyls' eliminations at high pressure, the rates were off by a mean factor of 18.1 in ωB97M-V, 19.8 in PBE0-D3(BJ) and 86.0 in r²SCAN-D4. As free-energy barriers, in ωB97M-V, 8 differences between them of over 0.2 eV (0.68 on average) were 29% off, and 100% had the right sign. So ωB97M-V missed our pass mark (tenfold, with differences under 50% off and 85% right in sign). No transition metal's rate was checked, nor the slowing at low pressure. These rates aren't in the simulation.", "NiCp2": {"fastest_at_400_°C": "NiCp2 → NiCp + Cp", "doubts": ["Some of these results are doubtful; see the notes after them."], "log10 of a ceiling on the calculated channels' forward rate per second at 200, 300 and 400 °C": {"ωB97M-V": [-16.3, -10.0, -5.5], "PBE0-D3(BJ)": [-17.3, -10.8, -6.2], "r²SCAN-D4": [-20.6, -13.5, -8.5], "ωB97M(2)": [-19.8, -12.8, -7.9], "CCSD(T)": [-20.6, -13.5, -8.5]}, "notes_on_the_results": {"doubts": ["ωB97M-V's energy of NiCp2 → NiCp + Cp is 38 kJ/mol below CCSD(T)'s 390 (both electronic), so the main value is unsure."]}}, "SiH4": {"fastest_at_400_°C": "SiH4 → SiH2 + H2", "doubts": ["This molecule is one of the check's. At 837 °C and high pressure, ωB97M-V's rate for single molecules is 7.4 times too slow."], "log10 of the calculated channels' forward rate per second at 200, 300 and 400 °C": {"ωB97M-V": [-13.9, -9.4, -6.3], "PBE0-D3(BJ)": [-14.8, -10.2, -6.9], "r²SCAN-D4": [-15.2, -10.5, -7.2], "ωB97M(2)": [-14.9, -10.2, -7.0], "CCSD(T)": [-14.4, -9.8, -6.7]}}}}, "simulated_growth": {"about": "Simulated every 25 °C. Growth is the metal's atoms a nm² in the last cycle, and counts from 0.15. It's unlimited, as in chemical vapour deposition, if it's over 30 or if a dose of the precursor by itself still deposits over a quarter as much after 200 to 1,900 s of it, on the shared steps, which lack any traps or routes that this cycle's add. That deposit may then still be changing, by tenfold or more. What one reactant deposits otherwise is named at about that share, and etching is a net loss of the metal. Such rates assume an endless supply of gas. Self-limited growth needn't be saturated, since the cycle may clear the residues that stop a reactant by itself. A window is where growth is self-limited, the metal's share of the deposit is within 9 at.% of the film's, the precursor doesn't go on depositing with its residues, and no foreign solid is named. One is named only if it's favoured at the end of every dose (in unlimited growth, of the precursor's), among the elements and the incomplete set of compounds, nearly all binary, that were calculated. The face also has to hold over one atom a nm² of each of its foreign elements, even if only in whole ligands, so a solid may be favoured within a window too. Of several, the one that gains most for each of its atoms is named, though another may be more stable. All four functionals put every checked deposition from a halide, a carbonyl or RuO4 too far uphill, by about half of its enthalpy's mean size, so a lack of growth, or etching, may be false even where they agree.", "doubt": "The precursor's carbon has no sink in the model's main runs, so any that stays shuts the face, and limits the growth by assumption. A lack of deposition by the precursor alone, or a window's upper end, is therefore no sign that it's stable. In the other limit, if its carbon can also become graphite with no barrier, which may be too easy, the precursor alone first goes on depositing at 525 °C in rev-vdW-DF2. Only bare C atoms and chains become graphite, so any other fragments can jam the face, and delay that by over 100 K.", "rev-vdW-DF2": {"outcomes": {"50 to 100 °C": "no growth of NiSi", "125 to 650 °C": "no growth of NiSi, with solid SiC favoured"}, "°C": [100, 150, 200, 250, 300, 350, 400], "Ni in a cycle": [0, 0, 0, 0, 0, 0, 0], "Si in a cycle": [0, 0, 0, 0, 0, 0, 0], "Ni from the precursor alone, with no sink for its carbon": [0, 0, 0, 0, 0, 0, 0], "Ni from the precursor alone, if its residues can form solids, and its carbon graphite, with no barrier": [0, 0, 0, 0, 0, 0, 0], "C left in broken ligands by its first dose": [7.5, 24, 26, 24, 18, 14, 13], "at_400_°C_where_the_cycles_give_no_growth": {"left_on_each_nm2": {"Si*": 13, "cyclo[CCCHCHCH]*": 2.6}, "most_limiting_step": "None was found within a few cycles, but making CHCHCH* → C2H2* + CH* ten times faster both ways helps later. Over the last 20 of 200 more cycles the mean growth is 3.6e-05 with that haste, and 1.6e-05 without. No other step was followed so long."}}, "r²SCAN+rVV10": {"outcomes": {"50 to 125 °C": "no growth of NiSi", "150 to 650 °C": "no growth of NiSi, with solid SiC favoured"}, "°C": [100, 150, 200, 250, 300, 350, 400], "Ni in a cycle": [0, 0, 0, 0, 0, 0, 0], "Si in a cycle": [0.057, 0, 0, 0, 0, 0, 0], "Ni from the precursor alone, with no sink for its carbon": [0.013, 0, 0, 0, 0, 0, 0], "Ni from the precursor alone, if its residues can form solids, and its carbon graphite, with no barrier": [0.013, 0, 0, 0, 0, 0, 0], "still_changing_in_the_last_cycle": "75 °C", "C left in broken ligands by its first dose": [6.9, 17, 24, 21, 17, 13, 13], "at_400_°C_where_the_cycles_give_no_growth": {"left_on_each_nm2": {"Si*": 13, "cyclo[CCCHCHCH]*": 2.5, "C2*": 0.12}, "most_limiting_step": "CHCHCH* → C2H2* + CH*, in the dose and purge of SiH4. Its barrier on the bare face is 1.60 eV. Made ten times faster both ways, it raises the growth a few cycles later from 7.8e-05 to 0.00018, the most of 15 tried that pile up no residue. Over the last 20 of 200 more cycles the mean growth is 0.00016 with that haste, and 4.5e-05 without."}}, "optB88-vdW": {"outcomes": {"50 to 125 °C": "no growth of NiSi", "150 to 650 °C": "no growth of NiSi, with solid SiC favoured"}, "°C": [100, 150, 200, 250, 300, 350, 400], "Ni in a cycle": [0, 0, 0, 0, 0, 0, 0], "Si in a cycle": [0.049, 0, 0, 0, 0, 0, 0], "Ni from the precursor alone, with no sink for its carbon": [0, 0, 0, 0, 0, 0, 0], "Ni from the precursor alone, if its residues can form solids, and its carbon graphite, with no barrier": [0, 0, 0, 0, 0, 0, 0], "C left in broken ligands by its first dose": [8.6, 26, 26, 24, 19, 14, 13], "at_400_°C_where_the_cycles_give_no_growth": {"left_on_each_nm2": {"Si*": 13, "cyclo[CCCHCHCH]*": 2.6}, "most_limiting_step": "None was found within a few cycles, but making CHCHCH* → C2H2* + CH* ten times faster both ways helps later. Over the last 20 of 200 more cycles the mean growth is 4.2e-05 with that haste, and 2.2e-05 without. No other step was followed so long."}}, "RPBE": {"outcomes": {"50 to 650 °C": "no growth of NiSi"}, "°C": [100, 150, 200, 250, 300, 350, 400], "Ni in a cycle": [0, 0, 0.0089, 0, 0, 0, 0], "Si in a cycle": [0, 0.0063, 0.011, 0.012, 0.044, 0, 0], "Ni from the precursor alone, with no sink for its carbon": [0, 0, 0, 0, 0, 0, 0], "Ni from the precursor alone, if its residues can form solids, and its carbon graphite, with no barrier": [0, 0, 0, 0, 0, 0, 0], "still_changing_in_the_last_cycle": "200 to 225 and 325 °C", "C left in broken ligands by its first dose": [0, 0, 0, 0, 0, 0, 0], "at_400_°C_where_the_cycles_give_no_growth": {"left_on_each_nm2": {"Si*": 13}, "most_limiting_step": "NiCp2* → Ni(cyclo[CCHCHCHCH])(Cp)* + H*, in the dose and purge of NiCp2. Its barrier on the bare face is 1.13 eV. Made ten times faster both ways, it raises the growth a few cycles later from 0.00028 to 0.0028, the most of 15 tried that pile up no residue. Over the last 20 of 200 more cycles the mean growth is 0.00071 with that haste, and 0.00027 without."}}, "rev-vdW-DF2, if every adsorbate crowds every other": {"50 to 125 °C": "no growth of NiSi", "150 to 175 °C": "no growth of NiSi, with solid SiC favoured", "200 to 475 °C": "no growth of NiSi, with solid C favoured", "500 to 600 °C": "no growth of NiSi", "625 to 650 °C": "no growth of NiSi; the precursor by itself deposits more if its residues can form Ni3C (which is unstable to its elements at 300 °C, and so stands for an impure film)"}}, "one_simulated_cycle": {"about": "Cycle 100 of rev-vdW-DF2's simulation at 400 °C, on each nm². Only the largest amounts are given.", "doses": [{"dose": "NiCp2", "gases_given_off_less_taken_up": {}, "left_after_its_purge": {"Si*": 13, "cyclo[CCCHCHCH]*": 2.6}, "change_in_solids": {}}, {"dose": "SiH4", "gases_given_off_less_taken_up": {}, "left_after_its_purge": {"Si*": 13, "cyclo[CCCHCHCH]*": 2.6}, "change_in_solids": {}}]}, "simulated_window_up_to_400_°C": {"rev-vdW-DF2": "none", "r²SCAN+rVV10": "none", "optB88-vdW": "none", "RPBE": "none", "agreement": "No functional has one.", "rev-vdW-DF2, if every adsorbate crowds every other": "none"}}